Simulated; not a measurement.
{"formula": "Ba2Cu2VF12", "space_group": "P-1", "property": "band gap and magnetic moments under pressure", "method": {"name": "r²SCAN+U (U = 1 eV on V), from cells of slightly less and more volume with the shape and atoms relaxed, at 0 K", "program": "dft", "known_error": "In our tests of r²SCAN on nine mostly stiff crystals without moments, the gap's dE/d ln V was on average 1.0 eV from the measured one and its dE/dP 7 meV per GPa, though a soft crystal's error per GPa can be many times that, and those tests say nothing of a magnet's slopes."}, "notes": ["The remaining notes are on the crystal's structure and ground state.", "r²SCAN+U can choose the wrong magnetic order, or give one to a crystal that really has none."], "caution": "The crystal's structure or ground state is in some doubt; see the notes after the results.", "structure": {"cell": {"a": 5.306, "b": 7.082, "c": 7.295, "alpha": 65.51, "beta": 69.59, "gamma": 71.58}, "sites": [["Ba", "2i", 0.2242, 0.2902, 0.2869], ["Cu", "2i", 0.4505, 0.7154, 0.3295], ["V", "1a", 0, 0, 0], ["F", "2i", 0.0287, 0.7428, -0.0059], ["F", "2i", 0.0924, 0.8779, 0.2586], ["F", "2i", 0.2308, 0.4498, 0.5655], ["F", "2i", 0.3253, 0.8482, 0.5309], ["F", "2i", 0.3694, 0.9958, 0.8626], ["F", "2i", 0.4635, 0.4149, 0.866]], "relaxed_in": "r²SCAN+U (U = 1 eV on V)", "starting_structure": "a calculated one from the Materials Project"}, "values": {"gap_slope_with_pressure_meV_per_GPa": -53.0, "gap_slope_with_log_volume_eV": 2.85, "least_direct_gap_slope_with_log_volume_eV": 2.86, "log_moment_slope_with_log_volume": -0.16, "hydrostatic_bulk_modulus_GPa": 53.8}, "ground_state": {"method": "r²SCAN+U", "program": "dft", "energy_above_hull_meV_per_atom": 6, "band_gap_eV": 0.95, "magnetic_order": "antiferromagnetic", "kind_of_order_is_decided_in_this_method": false}, "notes_on_the_results": {"notes": ["With 2% less and more volume (steps of 0.02 in ln V), and the shape and atoms relaxed, in the same magnetic order, the pressure changes by +1.15 and −1.00 GPa, which is a bulk modulus of 53.8 GPa. Each 1% of volume changes a by 0.27%, b by 0.51% and c by 0.27%, and the angles too.", "The r²SCAN+U gap changes by −54 meV when squeezed and by +60 meV when stretched, so dE/d ln V is 2.85 eV and dE/dP is −53.0 meV per GPa.", "The gap stays direct, so the least direct gap has nearly the same slope.", "The integral of the spin density's size, which is 0.19 μB per atom, changes by +0.36% when squeezed and by −0.28% when stretched, so d ln m/d ln V is −0.16.", "The remaining notes are on the crystal's structure and ground state.", "The magnetic order is undecided, since the lowest states are too close to rank with confidence.", "The crystal has moments on Cu, which has no U, and in our tests on such compounds the gap in r²SCAN+U was typically a third of HSE06's."]}, "run_times": {"this_property": ["r²SCAN+U relaxation in a fixed cell, 11 runs (34 atoms, 84 k-points, spin-polarised): from 59 s (2 steps) to 3.0 min (5 steps) on 16 vCPUs (AMD EPYC), summing to 20 min.", "r²SCAN+U single point with band energies, 3 runs (34 atoms, 84 k-points, spin-polarised): from 54 s to 89 s (both of those: bands at 43 k-points) on 16 vCPUs (AMD EPYC), summing to 3.5 min.", "Together these used 6.2 vCPU-hours."]}}